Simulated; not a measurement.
{"formula": "Ca4In2N", "space_group": "I4_1/amd", "property": "plasma frequency and Fermi velocity", "method": {"name": "r²SCAN", "program": "The DFT code and BoltzTraP2 26.3.1", "known_error": "In our tests on 28 metals, its plasma frequencies missed the measured ones by 13% in the median and were mostly too high, most of all in the magnets Fe and FeSn, at 1.7 and 2.6 times the measured."}, "notes": ["BoltzTraP2 interpolated the bands from 157 irreducible k-points. The sums over the Fermi surface are at 300 K, without spin–orbit coupling. The plasma frequency is Drude's, unscreened. All electrons are taken to have one mean free path λ, which isn't calculated. Correlations that make electrons heavier are left out."], "values": {"plasma_frequency_eV": 2.55, "rms_fermi_velocity_1e5_m_per_s": 4.51, "resistivity_times_mean_free_path_1e-16_ohm_m2": 36.6, "lowest_plasma_frequency_eV": 1.44, "highest_plasma_frequency_eV": 2.95, "resistivity_times_mean_free_path_along_best_axis_1e-16_ohm_m2": 27.0, "resistivity_times_mean_free_path_along_worst_axis_1e-16_ohm_m2": 125}, "structure": {"origin_choice": 2, "cell": {"a": 4.9, "c": 28.987}, "sites": [["Ca", "8e", 0, 0.25, 0.1242], ["Ca", "8e", 0, 0.25, 0.7939], ["In", "8e", 0, 0.25, 0.2847], ["N", "4a", 0, 0.75, 0.125]], "relaxed_in": "r²SCAN", "starting_structure": "a calculated one from the Materials Project"}, "ground_state": {"method": "r²SCAN", "program": "dft", "energy_above_hull_meV_per_atom": 0, "magnetic_order": "none"}, "notes_on_the_results": {"notes": ["The plasma frequency is 2.95 eV in the ab plane and 1.44 along c, with a root mean square of 2.55.", "The resistivity times λ is 27.0 × 10⁻¹⁶ Ω m² in the ab plane and 125 along c, with a harmonic mean of 36.6."]}, "run_times": {"this_property": ["r²SCAN single point with band energies, 5 runs (14 atoms, 128 k-points): from 9 s (bands at 30 k-points) to 27 s (bands at 320 k-points) on 16 vCPUs (AMD EPYC), summing to 86 s.", "BoltzTraP2, band interpolation and Boltzmann transport, 3 runs (14 atoms, 7 bands): from 3 s (157 irreducible k-points) to 4 s (72 irreducible k-points) on 4 vCPUs (AMD EPYC), summing to 11 s.", "Together these used 24 vCPU-minutes."]}}